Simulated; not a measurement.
{"formula": "LiGdRhSb", "space_group": "F-43m", "property": "effective masses", "method": {"name": "r²SCAN without spin–orbit coupling or phonons, as the bare bands' conductivity masses, averaged over each edge's carriers at 300 K", "program": "The DFT code and BoltzTraP2 26.3.1", "known_error": "We have no test on magnets, whose masses depend strongly on the functional."}, "notes": ["The distance to the next band is the least at one k-point, among the states within 0.1 eV of the edge.", "The masses are averaged over magnetic domains.", "The moments are held in their order, which a real crystal may have lost at 300 K. Another order, even of nearly the same energy, can halve or double a heavy mass.", "The remaining notes are on the crystal's structure and ground state.", "r²SCAN can choose the wrong magnetic order, or give one to a crystal that really has none."], "caution": "The crystal's structure or ground state is in some doubt; see the notes after the results.", "values": {"electron_mass_mₑ": 0.42, "electron_density_of_states_mass_mₑ": 1.5, "effective_density_of_conduction_states_at_300_K_per_cm3": 4.8e+19, "distance_to_the_next_conduction_band_of_its_spin_eV": 0.51, "hole_mass_mₑ": 0.34, "hole_density_of_states_mass_mₑ": 1.6, "effective_density_of_valence_states_at_300_K_per_cm3": 5.3e+19, "distance_to_the_next_valence_band_of_its_spin_eV": 0.0}, "structure": {"cell": {"a": 6.657}, "sites": [["Li", "4a", 0, 0, 0], ["Gd", "4c", 0.25, 0.25, 0.25], ["Rh", "4b", 0.5, 0.5, 0.5], ["Sb", "4d", 0.75, 0.75, 0.75]], "relaxed_in": "r²SCAN", "starting_structure": "a calculated one from the Alexandria database"}, "ground_state": {"method": "r²SCAN", "program": "dft", "energy_above_hull_meV_per_atom": 46, "magnetic_order": "antiferromagnetic"}, "notes_on_the_results": {"notes": ["The magnetic cell is twice as large as the crystal's primitive cell. That folds the bands, so the next band can be the same one, brought from another wavevector.", "The remaining notes are on the crystal's structure and ground state.", "Without spin–orbit coupling, a narrow gap in r²SCAN of a compound of Sb, Te, Hg or Tl can be too wide as well as too narrow."]}, "run_times": {"this_property": ["r²SCAN single point with band energies (8 atoms, 256 k-points, bands at 48 k-points, spin-polarised): 59 s on 4 vCPUs (Intel Xeon).", "r²SCAN single point with band energies, 5 runs (8 atoms, 256 k-points, spin-polarised): from 17 s (bands at 234 k-points) to 44 s (bands at 264 k-points) on 16 vCPUs (Intel Xeon), summing to 2.5 min.", "BoltzTraP2, band interpolation and Boltzmann transport (8 atoms, 16 bands, 753 irreducible k-points): 57 s on 4 vCPUs (AMD EPYC).", "Together these used 49 vCPU-minutes."]}}